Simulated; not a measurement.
{"film": "amorphous ZnSnO₃", "guest": "Mg", "charge": "+2", "method": "Plane-wave PAW DFT in our DFT code, at Γ, in fixed periodic cells with one added atom of the guest. Many starts were proposed by a learned potential, and r²SCAN found every structure here, with a cutoff of 330 eV, coarse grids and a held total spin. Energies are single points at those structures, with a free spin and the program's search for lower electronic states, in r²SCAN, r²SCAN+rVV10 and PBEsol at 570 eV, and in HSE06 and DD-PBE0 at 510 eV. (The cutoffs are smooth, and the program's warnings quote their upper ends, 10% higher.) Another method may prefer another site, spin or path than r²SCAN's. DD-PBE0 is PBE0 with 1/ε∞ of exact exchange, here 0.24. A full shell with a wide gap was tested for a magnetic state only in r²SCAN. There is no spin–orbit coupling, and no thermal or zero-point term. A cell's highest filled and lowest empty Kohn–Sham levels are given where they lie at the guest, shifted for its images, which can put them outside the gap.", "cells": "The film is modelled by 6 periodic cells, with no surface, which were chosen from 8 for a low energy and a wide gap. First the learned potential PET-MAD-S 1.6 quenched them from the melt at a median rate of about 60 K/ps, with springs to keep hot anions from pairing. r²SCAN, in an earlier build of our DFT code, then aged each by keeping whichever of over 100 local disturbances lowered it, and r²SCAN+rVV10 relaxed it to zero stress. This record uses 2 of them.", "check_against_measurements": "This film and charge haven't been checked. In the method's main check, which it missed, singly charged ions' barriers in SiO₂ and As₂Se₃ were about a quarter too low. Six looser comparisons were from 56% too low to 31% too high, and four disputed or doubtful measurements were missed by factors of 2 to 9.", "known_errors": "Cells' barriers scatter by a median 21% of their mean. A missed chain leaves a barrier too high, and a missed site too low. Searched twice as hard from another seed, 11 barriers under 2.8 eV moved by a mean of 7% (37% at worst). Higher ones are usually too high: 11 moved by a mean of 12% (39% at worst), mostly downwards. The RPA, at r²SCAN's structures, differed from 113 full shells' barriers by a mean of 4%, and VASP's r²SCAN from 14 barriers by 1%. In cells four times as large, 9 barriers at charge +1 moved by a mean of 1.4%, and 3 other saddles weren't found again. Real films have rarer and deeper traps, and other defects, than a few small cells do.", "film_alone": {"atoms_in_a_cell": {"O": 63, "Sn": 21, "Zn": 21}, "density_g_per_cm3": 6.42, "r²SCAN_permittivity_at_Γ_as_a_median_of_three_cells": {"static": 15.03, "optical": 4.12}, "gap_at_Γ_eV": {"r²SCAN": 1.27, "r²SCAN+rVV10": 1.23, "PBEsol": 0.72, "HSE06": 2.41, "DD-PBE0": 3.04}}, "definitions": "A cell's barrier is the highest top on the lowest chain of hops found that takes the guest from its lowest site to a site at least 10 Å away, and counts from the lowest site. The search, in r²SCAN, pulled the guest from the low sites in many directions, ran elastic bands between some of them, converged the saddles that mattered, and relaxed to both sides of each. The other methods were run only at the first site and r²SCAN's one or two highest tops, so they can miss their own highest. It's that atom's own barrier, with no field and no other defect. The charge is the whole cell's, and the barrier has no correction for its images. The film's strain energy is that of its atoms as they stand, with the guest taken away, over the untouched film. Its lasting change compares the last site with the first, each emptied and relaxed. Two of the film's atoms count as bonded up to 0.33 Å over their covalent radii's sum, unless both are Si, Ge, B or P and they share two or more N, O or C neighbours. A bond is listed as broken or made only if their distance also changes by over 0.5 Å, and a metal's contacts with metals, Si or Ge aren't listed.", "this_charge's_mean_energy_over_the_stablest_at_mid-gap_eV": {"r²SCAN": 0.0, "HSE06": 0.0}, "mean_barrier_eV": {"r²SCAN": 1.93, "r²SCAN+rVV10": 1.94, "PBEsol": 1.82, "HSE06": 1.93, "DD-PBE0": 1.93}, "methods_spread_percent_of_r²SCAN's": 6, "methods_agree_on_the_cells'_order": true, "rates": {"about": "log₁₀ of the rate a second of such a move, from each method's mean barrier, with an assumed prefactor of 10¹³ a second, no field, and the film and the charge unchanged. An error of 0.2 eV is 1.5 powers of ten at 400 °C.", "100 °C": {"r²SCAN": -13.1, "r²SCAN+rVV10": -13.2, "PBEsol": -11.6, "HSE06": -13.1, "DD-PBE0": -13.1, "r²SCAN's_slowest_and_fastest_cells": [-16.1, -10.1]}, "400 °C": {"r²SCAN": -1.4, "r²SCAN+rVV10": -1.5, "PBEsol": -0.6, "HSE06": -1.4, "DD-PBE0": -1.4, "r²SCAN's_slowest_and_fastest_cells": [-3.1, 0.2]}}, "by_cell": {"cell 1": {"search": "10 paths that a learned potential proposed, 526 pulls and 21 bands met 164 sites and 62 converged saddles, in 16,275 force calls, of which the last 3,695 gained little or nothing.", "barrier_eV": {"r²SCAN": 2.15, "r²SCAN+rVV10": 2.16, "PBEsol": 1.98, "HSE06": 2.21, "DD-PBE0": 2.21}, "r²SCAN": {"lowest_site": {"film's_bonds_changed": "none", "neighbours_Å": "O 1.98, O 2.02, O 2.06, O 2.11, O 2.17, O 2.21", "guest's_Bader_charge_e": 1.75, "cell's_moment_μB": 0, "film's_strain_energy_eV": 2.13, "atoms_within_3.6_Å_of_the_guest_xyz": "O -1.60 0.30 1.12; O 1.69 0.87 0.69; O 1.11 -1.02 -1.41; O -0.29 -1.94 0.78; O -0.55 1.80 -1.09; O -1.57 -0.72 -1.38; Sn -2.35 -1.64 0.26; Sn 2.82 0.00 -0.87; Sn -1.79 2.28 0.56; O 2.59 -1.53 0.67; Sn 1.18 -2.88 -0.17; Sn -0.27 -1.48 -2.85; O 0.54 -0.42 3.22; Sn -2.34 0.98 -2.27; Sn 2.35 0.03 2.52; O -0.13 3.26 1.37; O 2.31 1.45 -2.28; Zn 1.78 2.81 1.29"}, "highest_top": {"distance_from_the_lowest_site_Å": 5.7, "film's_bonds_changed_since_then": {"broken": {"Zn–O": 4}, "made": {"Zn–O": 2}}, "neighbours_Å": "O 1.94, O 1.94, O 1.96, O 1.98, Zn 2.42, O 2.64", "guest's_Bader_charge_e": 1.73, "cell's_moment_μB": 0, "film's_strain_energy_eV": 3.28, "atoms_within_3.6_Å_of_the_guest_xyz": "O 1.29 1.45 0.03; O 0.51 -1.78 0.59; O -1.35 1.26 0.66; O -1.51 -0.72 -1.06; Zn 2.32 -0.07 -0.68; O 0.99 -0.06 -2.44; Zn -1.55 0.25 2.21; Zn -0.33 2.67 -0.45; Sn -1.27 -2.58 -0.02; O 1.33 0.21 2.62; Sn -2.85 0.75 -0.65; Zn -0.70 -1.21 -2.80; O -2.17 -1.64 1.56; O -0.49 2.36 -2.37; Sn 2.27 1.93 1.75; O 2.69 -1.85 -1.42; O -0.37 -3.06 -1.85"}, "hops": [{"top_eV": 1.86, "neighbours_at_the_top_Å": "O 1.87, O 1.89, O 2.21, O 2.31, O 2.39", "next_site_eV": 1.23, "neighbours_there_Å": "O 1.91, O 1.93, O 2.06, O 2.14, O 2.31", "guest_moves_Å": 3.5, "film's_largest_move_Å": 2.5, "lesser_sites_passed": 1}, {"top_eV": 1.71, "neighbours_at_the_top_Å": "O 1.94, O 1.95, O 2.06, O 2.07, O 2.17", "next_site_eV": 1.44, "neighbours_there_Å": "O 1.90, O 1.99, O 2.02, O 2.04, O 2.08, Zn 2.58", "guest_moves_Å": 1.7, "film's_largest_move_Å": 2.3, "lesser_sites_passed": 2}, {"top_eV": 2.15, "neighbours_at_the_top_Å": "O 1.94, O 1.94, O 1.96, O 1.98, Zn 2.42, O 2.64", "next_site_eV": 1.3, "neighbours_there_Å": "O 1.96, O 2.00, O 2.04, O 2.06, O 2.32", "guest_moves_Å": 2.7, "film's_largest_move_Å": 2.2, "lesser_sites_passed": 1}, {"top_eV": 1.78, "neighbours_at_the_top_Å": "O 1.97, O 2.02, O 2.03, O 2.22, O 2.26, O 2.50", "next_site_eV": 0.59, "neighbours_there_Å": "O 2.00, O 2.07, O 2.15, O 2.17, O 2.19", "guest_moves_Å": 0.5, "film's_largest_move_Å": 3.3, "lesser_sites_passed": 1}, {"top_eV": 1.6, "neighbours_at_the_top_Å": "O 1.97, O 1.97, O 2.01, O 2.08, O 2.34, O 2.65, Zn 2.67", "next_site_eV": 0.95, "neighbours_there_Å": "O 1.95, O 1.96, O 2.02, O 2.06, O 2.30", "guest_moves_Å": 2.7, "film's_largest_move_Å": 3.3, "lesser_sites_passed": 2}, {"top_eV": 1.68, "neighbours_at_the_top_Å": "O 1.93, O 1.96, O 2.13, O 2.16, O 2.23", "next_site_eV": 0.87, "neighbours_there_Å": "O 1.97, O 1.99, O 2.00, O 2.06, O 2.27", "guest_moves_Å": 2.6, "film's_largest_move_Å": 2.8, "lesser_sites_passed": 1}], "film's_bonds_changed_at_the_end": {"broken": {"Zn–O": 7}, "made": {"Zn–O": 8}}, "lasting_change_in_the_film_eV": 1.21}}, "cell 2": {"search": "7 paths that a learned potential proposed, 323 pulls and 14 bands met 153 sites and 39 converged saddles, in 11,463 force calls, of which the last 3,879 gained little or nothing.", "barrier_eV": {"r²SCAN": 1.71, "r²SCAN+rVV10": 1.73, "PBEsol": 1.67, "HSE06": 1.64, "DD-PBE0": 1.65}, "r²SCAN": {"lowest_site": {"film's_bonds_changed": {"broken": {"Sn–O": 2, "Zn–O": 2}, "made": {"Sn–O": 3, "Zn–O": 1}}, "neighbours_Å": "O 1.91, O 2.06, O 2.07, O 2.09, O 2.23", "guest's_Bader_charge_e": 1.76, "cell's_moment_μB": 0, "film's_strain_energy_eV": 3.16, "atoms_within_3.6_Å_of_the_guest_xyz": "O 0.68 -1.77 -0.27; O -1.07 0.13 1.76; O -1.90 -0.67 -0.49; O 1.48 0.76 1.27; O 1.42 1.12 -1.31; O -0.03 2.73 1.09; Zn 2.72 -0.67 1.12; Sn 0.14 1.40 2.70; Sn -2.46 -1.22 1.45; Zn -2.98 0.98 -0.48; Zn 0.44 -2.32 -2.12; Sn 1.97 2.50 0.34; Zn 0.20 2.41 -2.21; O -1.74 2.46 -1.58"}, "highest_top": {"distance_from_the_lowest_site_Å": 2.7, "film's_bonds_changed_since_then": {"broken": {"Sn–O": 4, "Zn–O": 3}, "made": {"Sn–O": 2, "Zn–O": 4}}, "neighbours_Å": "O 1.88, O 1.97, O 2.00, O 2.03, O 2.66", "guest's_Bader_charge_e": 1.74, "cell's_moment_μB": 0, "film's_strain_energy_eV": 3.03, "atoms_within_3.6_Å_of_the_guest_xyz": "O 1.57 1.04 -0.09; O 0.34 -0.74 1.79; O -0.21 0.07 -1.99; O -1.90 -0.54 0.49; Zn -1.80 -1.00 -1.59; Zn 0.54 1.24 2.26; O -0.73 -2.46 -0.69; Sn -0.98 -2.20 1.34; Sn 0.83 1.98 -1.94; O -0.62 2.80 -0.83; O -0.91 2.29 1.78; O 2.06 -1.87 -1.36; Zn 3.12 -0.22 0.01; Sn 1.20 -1.06 -3.06"}, "hops": [{"top_eV": 1.71, "neighbours_at_the_top_Å": "O 1.88, O 1.97, O 2.00, O 2.03, O 2.66", "next_site_eV": 0.32, "neighbours_there_Å": "O 1.97, O 2.01, O 2.06, O 2.13, O 2.31", "guest_moves_Å": 5.4, "film's_largest_move_Å": 2.9, "lesser_sites_passed": 5}, {"top_eV": 1.67, "neighbours_at_the_top_Å": "O 2.02, O 2.07, O 2.07, O 2.13, O 2.15", "next_site_eV": 0.34, "neighbours_there_Å": "O 2.04, O 2.08, O 2.08, O 2.10, O 2.20, O 2.50, Zn 2.62", "guest_moves_Å": 3.0, "film's_largest_move_Å": 2.9, "lesser_sites_passed": 8}, {"top_eV": 1.52, "neighbours_at_the_top_Å": "O 1.88, O 1.92, O 1.92, O 2.20, O 2.58", "next_site_eV": 1.02, "neighbours_there_Å": "O 1.92, O 2.02, O 2.04, O 2.08, O 2.27", "guest_moves_Å": 2.1, "film's_largest_move_Å": 1.8, "lesser_sites_passed": 1}, {"top_eV": 1.35, "neighbours_at_the_top_Å": "O 1.90, O 1.94, O 1.99, O 2.07", "next_site_eV": 0.51, "neighbours_there_Å": "O 2.02, O 2.04, O 2.05, O 2.06, O 2.15", "guest_moves_Å": 1.0, "film's_largest_move_Å": 2.0, "lesser_sites_passed": 1}, {"top_eV": 1.15, "neighbours_at_the_top_Å": "O 1.92, O 1.96, O 1.97, O 2.00", "next_site_eV": 0.39, "neighbours_there_Å": "O 1.92, O 1.93, O 1.96, O 1.99", "guest_moves_Å": 0.3, "film's_largest_move_Å": 1.9}, {"top_eV": 1.44, "neighbours_at_the_top_Å": "O 1.93, O 1.99, O 2.02, O 2.05, O 2.11, O 2.44", "next_site_eV": 0.8, "neighbours_there_Å": "O 1.89, O 2.01, O 2.02, O 2.14, O 2.18, O 2.60", "guest_moves_Å": 2.3, "film's_largest_move_Å": 2.2, "lesser_sites_passed": 2}], "film's_bonds_changed_at_the_end": {"broken": {"Sn–O": 2, "Zn–O": 2}, "made": {"Zn–O": 2, "Sn–O": 1}}, "lasting_change_in_the_film_eV": -0.75}}}, "doubts": ["Some of these results are doubtful; see the notes after them."], "notes_on_the_results": {"doubts": ["In cell 1 the guest leaves the film damaged, so a lower way probably exists, which may be a collective one."]}, "run_times": ["further relaxations at one charge, in r²SCAN at the searches' cutoff, in our DFT code, 2 runs (106 atoms): 59 to 65 s each on one H100.", "a stretch of the search for hops, in r²SCAN at the searches' cutoff, in our DFT code, 6 runs (106 atoms): 368 to 742 s each on one H100.", "searches for saddles and their ends with a learned potential, and not DFT, 4 runs (106 atoms): 416 to 600 s each on one shared H100.", "saddles from proposed paths, in r²SCAN at the searches' cutoff, in our DFT code, 2 runs (106 atoms): 154 to 160 s each on one H100.", "bands that could complete a lower chain, in r²SCAN at the searches' cutoff, in our DFT code, 3 runs (106 atoms): 29 to 43 s each on one H100.", "single points in r²SCAN, with the search for lower states, in our DFT code, 8 runs (105 to 106 atoms): 123 to 449 s each on 8 vCPUs (AMD EPYC 9755).", "single points in r²SCAN, then r²SCAN+rVV10, then PBEsol, with the search for lower states, in our DFT code, 5 runs (106 atoms): 155 to 234 s each on 8 vCPUs (AMD EPYC 9755).", "single points in HSE06, then DD-PBE0, with the search for lower states, in our DFT code, 5 runs (106 atoms): 28 to 31 s each on one H100.", "relaxations of the film with the guest taken out, in r²SCAN at the searches' cutoff, in our DFT code, 2 runs (105 atoms): 340 to 414 s each on 4 vCPUs (AMD EPYC 9755)."]}